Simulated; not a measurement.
{"material": "amorphous Hf₂Y₂O₇ on 4H-SiC", "family": "amorphous insulators on GaN and silicon carbide", "design": {"channel": "4H-SiC", "host": "Y", "guest": "Hf", "share": 0.5, "nitrogen": 0}, "what": "one periodic stack of amorphous Hf₂Y₂O₇ and 4H-SiC(0001), with two interfaces", "formula": "Hf16Y16C120H24O68Si120", "method": "Quenched from the melt with the learned potential PET-MAD, and partly relaxed in r²SCAN with the channel's inner planes held. The barriers use this stack's line-up, HSE06 edges for the channel, and dielectric-dependent PBE0 edges for the vibrating glass. The channel is two mirrored halves, whose backs are capped with hydrogen and face each other across a gap.", "check_against_measurements": {"summary": "Barriers for holes were compared with 18 photoemission values from three groups, mostly of simple oxides on GaN. A change of insulator within one group's values was 0.63 eV off, against 1.03 eV for predicting no change, but among the metal oxides alone it was hardly better than predicting no change. Barriers for electrons failed the same check (1.6 eV off, no better than no change), and oxynitrides, the interface's own dipole and the other properties are unchecked.", "properties": {"barrier for holes": {"bar": "missed, with an error in a change of 0.63 eV, where 0.5 was allowed and predicting no change gives 1.03", "least_change_taken_as_resolved": "0.65 eV"}}, "failed": {"barrier for electrons": "an error in a change of 1.63 eV, against a bar of 0.50 and 1.60 for predicting no change"}}, "known_limit": "Against 12 measured cases on GaN and SiC, ten of this method's conduction edges were within about 0.8 eV, as often high as low. MgO's was about 3 eV too low, and that of an oxide of Al and Ti 1.5 eV too high. So a change in the barrier for electrons between insulators was no better than predicting none.", "caveats": ["By our own rule, a cell is partly crystallised if its cations' strongest Bragg peak is over half a perfect crystal's. Glassy ones have 0.15 to 0.4 of it, and some lie between.", "The hybrid's gaps of these glasses can miss those of real films by about 2 eV either way. Silica's is 9.9 eV against a measured 8.9 (Afanas'ev and Stesmans, 2000), and MgO's barriers on GaN are 2.3 eV for holes and 0.1 for electrons, against a measured 1.2 and 2.8 (Supardan and colleagues, 2019)."], "against_photoemission": "This very pair wasn't compared. In the check's Al₂Hf₂O₇ on 4H-SiC, the insulator's conduction edge over the channel's valence edge is 0.24 eV below one group's measured value, and the barrier for holes is 1.01 eV above one group's measured value. In the check's HfO₂ on 4H-SiC, the insulator's conduction edge over the channel's valence edge is 0.23 eV above one group's measured value, and the barrier for holes is 0.57 eV above one group's measured value. This design may miss by another amount.", "quench_ps": 13.8, "partly_crystallised": false, "strongest_bragg_peak_of_the_cations": 0.27, "barriers_ev": {"electrons": 0.638, "holes": 2.41}, "r2scan_gap_at_one_k_point_ev": 2.821, "largest_force_left_ev_angstrom": 0.058, "structure_from_learned_potential": {"lattice_angstrom": [[9.228, 5.328, 0.0], [-9.228, 5.328, 0.0], [0.0, 0.0, 44.232]], "sites_fractional": [["Si", 0.0039, 0.4973, 0.6205], ["Si", 0.1712, 0.8318, 0.6189], ["Si", 0.0008, 0.0049, 0.6194], ["Si", 0.1676, 0.3319, 0.6202], ["Si", 0.3364, 0.6683, 0.6192], ["Si", 0.3315, 0.1623, 0.6212], ["Si", 0.4943, 0.4945, 0.6195], ["Si", 0.6692, 0.8308, 0.6198], ["Si", 0.5049, 0.0012, 0.6206], ["Si", 0.6725, 0.3431, 0.6191], ["Si", 0.8444, 0.6744, 0.6198], ["Si", 0.834, 0.1688, 0.6208], ["C", 0.1683, 0.6644, 0.6053], ["C", 0.3375, 0.9997, 0.6063], ["C", 0.1698, 0.1685, 0.6054], ["C", 0.3322, 0.5002, 0.6055], ["C", 0.5031, 0.8344, 0.6056], ["C", 0.4986, 0.3306, 0.6058], ["C", 0.6683, 0.6631, 0.6063], ["C", 0.8319, 0.0009, 0.6057], ["C", 0.6684, 0.1703, 0.6064], ["C", 0.8418, 0.5057, 0.6055], ["C", 0.0069, 0.8392, 0.6051], ["C", 0.0013, 0.3317, 0.6057], ["Si", 0.1665, 0.6658, 0.5626], ["Si", 0.3342, 0.0004, 0.5631], ["Si", 0.1674, 0.1671, 0.5629], ["Si", 0.3328, 0.4998, 0.5627], ["Si", 0.5006, 0.8338, 0.5628], ["Si", 0.4992, 0.3325, 0.563], ["Si", 0.6669, 0.6658, 0.5631], ["Si", 0.8329, 0.0004, 0.563], ["Si", 0.6668, 0.1671, 0.5632], ["Si", 0.8352, 0.5012, 0.5628], ["Si", 0.0012, 0.8344, 0.5626], ["Si", 0.0001, 0.3329, 0.5629], ["C", 0.1667, 0.5, 0.5485], ["C", 0.3333, 0.8333, 0.5485], ["C", 0.1667, 1.0, 0.5485], ["C", 0.3333, 0.3333, 0.5485], ["C", 0.5, 0.6667, 0.5485], ["C", 0.5, 0.1667, 0.5485], ["C", 0.6667, 0.5, 0.5485], ["C", 0.8333, 0.8333, 0.5485], ["C", 0.6667, 1.0, 0.5485], ["C", 0.8333, 0.3333, 0.5485], ["C", 0.0, 0.6667, 0.5485], ["C", 0.0, 0.1667, 0.5485], ["Si", 0.1667, 0.5, 0.5057], ["Si", 0.3333, 0.8333, 0.5057], ["Si", 0.1667, 1.0, 0.5057], ["Si", 0.3333, 0.3333, 0.5057], ["Si", 0.5, 0.6667, 0.5057], ["Si", 0.5, 0.1667, 0.5057], ["Si", 0.6667, 0.5, 0.5057], ["Si", 0.8333, 0.8333, 0.5057], ["Si", 0.6667, 1.0, 0.5057], ["Si", 0.8333, 0.3333, 0.5057], ["Si", 0.0, 0.6667, 0.5057], ["Si", 0.0, 0.1667, 0.5057], ["C", 0.1667, 0.6667, 0.4915], ["C", 0.3333, 0.0, 0.4915], ["C", 0.1667, 0.1667, 0.4915], ["C", 0.3333, 0.5, 0.4915], ["C", 0.5, 0.8333, 0.4915], ["C", 0.5, 0.3333, 0.4915], ["C", 0.6667, 0.6667, 0.4915], ["C", 0.8333, 0.0, 0.4915], ["C", 0.6667, 0.1667, 0.4915], ["C", 0.8333, 0.5, 0.4915], ["C", 0.0, 0.8333, 0.4915], ["C", 0.0, 0.3333, 0.4915], ["Si", 0.1667, 0.6667, 0.4488], ["Si", 0.3333, 0.0, 0.4488], ["Si", 0.1667, 0.1667, 0.4488], ["Si", 0.3333, 0.5, 0.4488], ["Si", 0.5, 0.8333, 0.4488], ["Si", 0.5, 0.3333, 0.4488], ["Si", 0.6667, 0.6667, 0.4488], ["Si", 0.8333, 0.0, 0.4488], ["Si", 0.6667, 0.1667, 0.4488], ["Si", 0.8333, 0.5, 0.4488], ["Si", 0.0, 0.8333, 0.4488], ["Si", 0.0, 0.3333, 0.4488], ["C", 1.0, 0.5, 0.4347], ["C", 0.1667, 0.8333, 0.4347], ["C", 0.0, 0.0, 0.4347], ["C", 0.1667, 0.3333, 0.4347], ["C", 0.3333, 0.6667, 0.4347], ["C", 0.3333, 0.1667, 0.4347], ["C", 0.5, 0.5, 0.4347], ["C", 0.6667, 0.8333, 0.4347], ["C", 0.5, 1.0, 0.4347], ["C", 0.6667, 0.3333, 0.4347], ["C", 0.8333, 0.6667, 0.4347], ["C", 0.8333, 0.1667, 0.4347], ["Si", 1.0, 0.5, 0.3919], ["Si", 0.1667, 0.8333, 0.3919], ["Si", 0.0, 0.0, 0.3919], ["Si", 0.1667, 0.3333, 0.3919], ["Si", 0.3333, 0.6667, 0.3919], ["Si", 0.3333, 0.1667, 0.3919], ["Si", 0.5, 0.5, 0.3919], ["Si", 0.6667, 0.8333, 0.3919], ["Si", 0.5, 1.0, 0.3919], ["Si", 0.6667, 0.3333, 0.3919], ["Si", 0.8333, 0.6667, 0.3919], ["Si", 0.8333, 0.1667, 0.3919], ["C", 0.1667, 0.6667, 0.3776], ["C", 0.3333, 0.0, 0.3776], ["C", 0.1667, 0.1667, 0.3776], ["C", 0.3333, 0.5, 0.3776], ["C", 0.5, 0.8333, 0.3776], ["C", 0.5, 0.3333, 0.3776], ["C", 0.6667, 0.6667, 0.3776], ["C", 0.8333, 0.0, 0.3776], ["C", 0.6667, 0.1667, 0.3776], ["C", 0.8333, 0.5, 0.3776], ["C", 0.0, 0.8333, 0.3776], ["C", 0.0, 0.3333, 0.3776], ["H", 0.1667, 0.6667, 0.3534], ["H", 0.3333, 0.0, 0.3534], ["H", 0.1667, 0.1667, 0.3534], ["H", 0.3333, 0.5, 0.3534], ["H", 0.5, 0.8333, 0.3534], ["H", 0.5, 0.3333, 0.3534], ["H", 0.6667, 0.6667, 0.3534], ["H", 0.8333, 0.0, 0.3534], ["H", 0.6667, 0.1667, 0.3534], ["H", 0.8333, 0.5, 0.3534], ["H", 0.0, 0.8333, 0.3534], ["H", 0.0, 0.3333, 0.3534], ["Si", 0.9995, 0.5011, 0.0014], ["Si", 0.1628, 0.842, 0.0021], ["Si", 0.9867, 0.9948, 0.0], ["Si", 0.1666, 0.3279, 0.0006], ["Si", 0.3275, 0.6691, 0.0003], ["Si", 0.3458, 0.173, 0.0011], ["Si", 0.4982, 0.5029, 0.998], ["Si", 0.6581, 0.8309, 0.9992], ["Si", 0.4954, 0.9981, 0.9985], ["Si", 0.6712, 0.3396, 0.9978], ["Si", 0.8321, 0.6679, 0.0002], ["Si", 0.8325, 0.1682, 0.9994], ["C", 0.163, 0.6709, 0.0143], ["C", 0.3355, 0.0026, 0.0151], ["C", 0.1664, 0.1607, 0.0132], ["C", 0.3301, 0.5007, 0.0134], ["C", 0.4952, 0.8336, 0.0141], ["C", 0.5064, 0.3411, 0.0139], ["C", 0.6648, 0.6681, 0.0134], ["C", 0.8257, 0.9997, 0.0141], ["C", 0.6641, 0.1678, 0.012], ["C", 0.8334, 0.5012, 0.0143], ["C", 0.9941, 0.8345, 0.0152], ["C", 0.0002, 0.3332, 0.0142], ["Si", 0.1661, 0.6673, 0.0572], ["Si", 0.3343, 0.0006, 0.0574], ["Si", 0.1666, 0.1652, 0.0566], ["Si", 0.3331, 0.5003, 0.0565], ["Si", 0.4994, 0.8336, 0.0568], ["Si", 0.5018, 0.3353, 0.0566], ["Si", 0.6662, 0.6668, 0.0564], ["Si", 0.8318, 0.9998, 0.0568], ["Si", 0.6659, 0.1667, 0.056], ["Si", 0.8327, 0.4998, 0.0569], ["Si", 0.9987, 0.8336, 0.0574], ["Si", 1.0, 0.3331, 0.057], ["C", 0.1667, 0.5, 0.071], ["C", 0.3333, 0.8333, 0.071], ["C", 0.1667, 1.0, 0.071], ["C", 0.3333, 0.3333, 0.071], ["C", 0.5, 0.6667, 0.071], ["C", 0.5, 0.1667, 0.071], ["C", 0.6667, 0.5, 0.071], ["C", 0.8333, 0.8333, 0.071], ["C", 0.6667, 1.0, 0.071], ["C", 0.8333, 0.3333, 0.071], ["C", 0.0, 0.6667, 0.071], ["C", 0.0, 0.1667, 0.071], ["Si", 0.1667, 0.5, 0.1138], ["Si", 0.3333, 0.8333, 0.1138], ["Si", 0.1667, 1.0, 0.1138], ["Si", 0.3333, 0.3333, 0.1138], ["Si", 0.5, 0.6667, 0.1138], ["Si", 0.5, 0.1667, 0.1138], ["Si", 0.6667, 0.5, 0.1138], ["Si", 0.8333, 0.8333, 0.1138], ["Si", 0.6667, 1.0, 0.1138], ["Si", 0.8333, 0.3333, 0.1138], ["Si", 0.0, 0.6667, 0.1138], ["Si", 0.0, 0.1667, 0.1138], ["C", 0.1667, 0.6667, 0.1281], ["C", 0.3333, 0.0, 0.1281], ["C", 0.1667, 0.1667, 0.1281], ["C", 0.3333, 0.5, 0.1281], ["C", 0.5, 0.8333, 0.1281], ["C", 0.5, 0.3333, 0.1281], ["C", 0.6667, 0.6667, 0.1281], ["C", 0.8333, 0.0, 0.1281], ["C", 0.6667, 0.1667, 0.1281], ["C", 0.8333, 0.5, 0.1281], ["C", 0.0, 0.8333, 0.1281], ["C", 0.0, 0.3333, 0.1281], ["Si", 0.1667, 0.6667, 0.1708], ["Si", 0.3333, 0.0, 0.1708], ["Si", 0.1667, 0.1667, 0.1708], ["Si", 0.3333, 0.5, 0.1708], ["Si", 0.5, 0.8333, 0.1708], ["Si", 0.5, 0.3333, 0.1708], ["Si", 0.6667, 0.6667, 0.1708], ["Si", 0.8333, 0.0, 0.1708], ["Si", 0.6667, 0.1667, 0.1708], ["Si", 0.8333, 0.5, 0.1708], ["Si", 0.0, 0.8333, 0.1708], ["Si", 0.0, 0.3333, 0.1708], ["C", 1.0, 0.5, 0.1849], ["C", 0.1667, 0.8333, 0.1849], ["C", 0.0, 0.0, 0.1849], ["C", 0.1667, 0.3333, 0.1849], ["C", 0.3333, 0.6667, 0.1849], ["C", 0.3333, 0.1667, 0.1849], ["C", 0.5, 0.5, 0.1849], ["C", 0.6667, 0.8333, 0.1849], ["C", 0.5, 1.0, 0.1849], ["C", 0.6667, 0.3333, 0.1849], ["C", 0.8333, 0.6667, 0.1849], ["C", 0.8333, 0.1667, 0.1849], ["Si", 1.0, 0.5, 0.2277], ["Si", 0.1667, 0.8333, 0.2277], ["Si", 0.0, 0.0, 0.2277], ["Si", 0.1667, 0.3333, 0.2277], ["Si", 0.3333, 0.6667, 0.2277], ["Si", 0.3333, 0.1667, 0.2277], ["Si", 0.5, 0.5, 0.2277], ["Si", 0.6667, 0.8333, 0.2277], ["Si", 0.5, 1.0, 0.2277], ["Si", 0.6667, 0.3333, 0.2277], ["Si", 0.8333, 0.6667, 0.2277], ["Si", 0.8333, 0.1667, 0.2277], ["C", 0.1667, 0.6667, 0.242], ["C", 0.3333, 0.0, 0.242], ["C", 0.1667, 0.1667, 0.242], ["C", 0.3333, 0.5, 0.242], ["C", 0.5, 0.8333, 0.242], ["C", 0.5, 0.3333, 0.242], ["C", 0.6667, 0.6667, 0.242], ["C", 0.8333, 0.0, 0.242], ["C", 0.6667, 0.1667, 0.242], ["C", 0.8333, 0.5, 0.242], ["C", 0.0, 0.8333, 0.242], ["C", 0.0, 0.3333, 0.242], ["H", 0.1667, 0.6667, 0.2661], ["H", 0.3333, 0.0, 0.2661], ["H", 0.1667, 0.1667, 0.2661], ["H", 0.3333, 0.5, 0.2661], ["H", 0.5, 0.8333, 0.2661], ["H", 0.5, 0.3333, 0.2661], ["H", 0.6667, 0.6667, 0.2661], ["H", 0.8333, 0.0, 0.2661], ["H", 0.6667, 0.1667, 0.2661], ["H", 0.8333, 0.5, 0.2661], ["H", 0.0, 0.8333, 0.2661], ["H", 0.0, 0.3333, 0.2661], ["Y", 0.6685, 0.5718, 0.6827], ["O", 0.2407, 0.8534, 0.8533], ["O", 0.6874, 0.3716, 0.6553], ["O", 0.9973, 0.0134, 0.6555], ["O", 0.6877, 0.1072, 0.9028], ["O", 0.8127, 0.5223, 0.7773], ["O", 0.4713, 0.4774, 0.6564], ["Y", 0.3156, 0.2903, 0.7975], ["O", 0.6909, 0.3508, 0.96], ["O", 0.8363, 0.1854, 0.658], ["O", 0.0825, 0.1965, 0.7146], ["O", 0.0701, 0.6984, 0.9151], ["Y", 0.8969, 0.9587, 0.8163], ["O", 0.8774, 0.1259, 0.8406], ["Hf", 0.224, 0.3428, 0.8786], ["O", 0.3224, 0.0515, 0.8037], ["Hf", 0.8462, 0.2355, 0.8742], ["O", 0.0331, 0.6982, 0.7069], ["O", 0.0653, 0.9512, 0.8427], ["O", 0.5462, 0.3513, 0.7028], ["Hf", 0.2778, 0.8218, 0.9345], ["O", 0.8435, 0.6642, 0.9634], ["O", 0.0771, 0.1544, 0.7903], ["Y", 0.0227, 0.3246, 0.8085], ["O", 0.3124, 0.0065, 0.9125], ["O", 0.7189, 0.5042, 0.9023], ["Y", 0.4475, 0.6329, 0.9293], ["O", 0.4365, 0.5018, 0.883], ["O", 0.6595, 0.8165, 0.6567], ["Hf", 0.7918, 0.4975, 0.8202], ["O", 0.479, 0.9901, 0.9605], ["Y", 0.3242, 0.3015, 0.6909], ["O", 0.4747, 0.1426, 0.8615], ["Y", 0.3559, 0.9548, 0.752], ["O", 0.317, 0.1475, 0.6585], ["O", 0.9909, 0.8679, 0.7845], ["Y", 0.6378, 0.2042, 0.6877], ["O", 0.1586, 0.4894, 0.7112], ["Hf", 0.2632, 0.0568, 0.8669], ["O", 0.9723, 0.1874, 0.9051], ["Y", 0.6002, 0.3924, 0.7504], ["O", 0.3477, 0.7467, 0.9023], ["O", 0.8198, 0.9911, 0.766], ["O", 0.8456, 0.2832, 0.7812], ["Hf", 0.5375, 0.1508, 0.8188], ["O", 0.3809, 0.372, 0.7494], ["O", 0.8336, 0.257, 0.7162], ["Y", 0.1442, 0.6311, 0.8744], ["O", 0.6391, 0.8279, 0.9624], ["O", 0.7541, 0.309, 0.8413], ["Hf", 0.0413, 0.0537, 0.7482], ["O", 0.845, 0.175, 0.962], ["O", 0.6484, 0.951, 0.7191], ["Y", 0.956, 0.7041, 0.7502], ["O", 0.5631, 0.1596, 0.7377], ["O", 0.9106, 0.877, 0.7237], ["O", 0.1569, 0.3025, 0.9638], ["O", 0.9976, 0.4933, 0.9636], ["Hf", 0.8721, 0.5461, 0.933], ["Hf", 0.517, 0.8275, 0.6851], ["Hf", 0.0279, 0.3447, 0.937], ["O", 0.6787, 0.7759, 0.9016], ["O", 0.5596, 0.3353, 0.8027], ["O", 0.3406, 0.6812, 0.6569], ["O", 0.9195, 0.409, 0.9053], ["O", 0.1651, 0.3271, 0.6577], ["O", 0.3745, 0.1832, 0.9643], ["Hf", 0.1339, 0.8364, 0.8142], ["O", 0.8634, 0.6955, 0.6565], ["Hf", 0.0036, 0.3031, 0.689], ["Hf", 0.7272, 0.1233, 0.7548], ["O", 0.2116, 0.4634, 0.914], ["O", 0.1779, 0.7676, 0.7749], ["Y", 0.341, 0.5589, 0.7506], ["O", 0.5182, 0.999, 0.6586], ["O", 0.003, 0.6193, 0.831], ["O", 0.7345, 0.6372, 0.8375], ["O", 0.5477, 0.7047, 0.7711], ["Hf", 0.6478, 0.6083, 0.8784], ["Hf", 0.1696, 0.6568, 0.6865], ["O", 0.489, 0.5088, 0.9618], ["O", 0.9624, 0.9852, 0.9627], ["Y", 0.062, 0.9027, 0.6843], ["Y", 0.5456, 0.1714, 0.9276], ["O", 0.523, 0.6658, 0.7089], ["O", 0.7224, 0.6163, 0.7321], ["O", 0.2818, 0.2513, 0.8454], ["O", 0.1756, 0.819, 0.656], ["O", 0.0207, 0.4897, 0.6582], ["O", 0.2431, 0.4523, 0.793], ["Y", 0.7822, 0.9826, 0.9295], ["Y", 0.1742, 0.0772, 0.9422], ["O", 0.3441, 0.8029, 0.7132], ["O", 0.2067, 0.1655, 0.8982], ["O", 0.1632, 0.8687, 0.9657], ["O", 0.3183, 0.6839, 0.9632], ["O", 0.5617, 0.0279, 0.7875], ["Hf", 0.6891, 0.7941, 0.7398], ["O", 0.0881, 0.4012, 0.857], ["O", 0.2019, 0.0206, 0.732]]}, "structure_after_r2scan": {"lattice_angstrom": [[9.228, 5.328, 0.0], [-9.228, 5.328, 0.0], [0.0, 0.0, 44.232]], "sites_fractional": [["Si", 0.0031, 0.4956, 0.6202], ["Si", 0.1703, 0.8303, 0.6191], ["Si", 0.0013, 0.0039, 0.6193], ["Si", 0.1672, 0.3305, 0.6198], ["Si", 0.3356, 0.667, 0.619], ["Si", 0.3325, 0.162, 0.6208], ["Si", 0.4947, 0.4939, 0.6193], ["Si", 0.6688, 0.8299, 0.6196], ["Si", 0.504, 0.9992, 0.6204], ["Si", 0.6717, 0.3414, 0.6191], ["Si", 0.8428, 0.6728, 0.6195], ["Si", 0.8338, 0.1675, 0.6203], ["C", 0.1678, 0.6635, 0.6053], ["C", 0.3367, 0.9981, 0.6063], ["C", 0.1699, 0.1674, 0.6052], ["C", 0.3322, 0.4994, 0.6055], ["C", 0.5027, 0.8331, 0.6055], ["C", 0.4991, 0.3303, 0.6055], ["C", 0.6678, 0.6625, 0.6061], ["C", 0.8321, 0.9997, 0.6057], ["C", 0.6677, 0.1689, 0.6064], ["C", 0.8407, 0.5042, 0.6055], ["C", 0.0062, 0.8377, 0.6052], ["C", 0.0011, 0.3306, 0.6055], ["Si", 0.1664, 0.6656, 0.5626], ["Si", 0.3341, 0.9999, 0.5631], ["Si", 0.1674, 0.1669, 0.5628], ["Si", 0.3328, 0.4997, 0.5627], ["Si", 0.5004, 0.8335, 0.5628], ["Si", 0.4993, 0.3323, 0.5629], ["Si", 0.6667, 0.6655, 0.563], ["Si", 0.8329, 0.0001, 0.5629], ["Si", 0.6665, 0.1668, 0.5631], ["Si", 0.8351, 0.501, 0.5628], ["Si", 0.0012, 0.8342, 0.5627], ["Si", 0.0001, 0.3326, 0.5628], ["C", 0.1667, 0.5, 0.5485], ["C", 0.3333, 0.8333, 0.5485], ["C", 0.1667, 1.0, 0.5485], ["C", 0.3333, 0.3333, 0.5485], ["C", 0.5, 0.6667, 0.5485], ["C", 0.5, 0.1667, 0.5485], ["C", 0.6667, 0.5, 0.5485], ["C", 0.8333, 0.8333, 0.5485], ["C", 0.6667, 1.0, 0.5485], ["C", 0.8333, 0.3333, 0.5485], ["C", 0.0, 0.6667, 0.5485], ["C", 0.0, 0.1667, 0.5485], ["Si", 0.1667, 0.5, 0.5057], ["Si", 0.3333, 0.8333, 0.5057], ["Si", 0.1667, 1.0, 0.5057], ["Si", 0.3333, 0.3333, 0.5057], ["Si", 0.5, 0.6667, 0.5057], ["Si", 0.5, 0.1667, 0.5057], ["Si", 0.6667, 0.5, 0.5057], ["Si", 0.8333, 0.8333, 0.5057], ["Si", 0.6667, 1.0, 0.5057], ["Si", 0.8333, 0.3333, 0.5057], ["Si", 0.0, 0.6667, 0.5057], ["Si", 0.0, 0.1667, 0.5057], ["C", 0.1667, 0.6667, 0.4915], ["C", 0.3333, 0.0, 0.4915], ["C", 0.1667, 0.1667, 0.4915], ["C", 0.3333, 0.5, 0.4915], ["C", 0.5, 0.8333, 0.4915], ["C", 0.5, 0.3333, 0.4915], ["C", 0.6667, 0.6667, 0.4915], ["C", 0.8333, 0.0, 0.4915], ["C", 0.6667, 0.1667, 0.4915], ["C", 0.8333, 0.5, 0.4915], ["C", 0.0, 0.8333, 0.4915], ["C", 0.0, 0.3333, 0.4915], ["Si", 0.1667, 0.6667, 0.4488], ["Si", 0.3333, 0.0, 0.4488], ["Si", 0.1667, 0.1667, 0.4488], ["Si", 0.3333, 0.5, 0.4488], ["Si", 0.5, 0.8333, 0.4488], ["Si", 0.5, 0.3333, 0.4488], ["Si", 0.6667, 0.6667, 0.4488], ["Si", 0.8333, 0.0, 0.4488], ["Si", 0.6667, 0.1667, 0.4488], ["Si", 0.8333, 0.5, 0.4488], ["Si", 0.0, 0.8333, 0.4488], ["Si", 0.0, 0.3333, 0.4488], ["C", 1.0, 0.5, 0.4347], ["C", 0.1667, 0.8333, 0.4347], ["C", 0.0, 0.0, 0.4347], ["C", 0.1667, 0.3333, 0.4347], ["C", 0.3333, 0.6667, 0.4347], ["C", 0.3333, 0.1667, 0.4347], ["C", 0.5, 0.5, 0.4347], ["C", 0.6667, 0.8333, 0.4347], ["C", 0.5, 1.0, 0.4347], ["C", 0.6667, 0.3333, 0.4347], ["C", 0.8333, 0.6667, 0.4347], ["C", 0.8333, 0.1667, 0.4347], ["Si", 1.0, 0.5, 0.3919], ["Si", 0.1667, 0.8333, 0.3919], ["Si", 0.0, 0.0, 0.3919], ["Si", 0.1667, 0.3333, 0.3919], ["Si", 0.3333, 0.6667, 0.3919], ["Si", 0.3333, 0.1667, 0.3919], ["Si", 0.5, 0.5, 0.3919], ["Si", 0.6667, 0.8333, 0.3919], ["Si", 0.5, 1.0, 0.3919], ["Si", 0.6667, 0.3333, 0.3919], ["Si", 0.8333, 0.6667, 0.3919], ["Si", 0.8333, 0.1667, 0.3919], ["C", 0.1667, 0.6667, 0.3776], ["C", 0.3333, 0.0, 0.3776], ["C", 0.1667, 0.1667, 0.3776], ["C", 0.3333, 0.5, 0.3776], ["C", 0.5, 0.8333, 0.3776], ["C", 0.5, 0.3333, 0.3776], ["C", 0.6667, 0.6667, 0.3776], ["C", 0.8333, 0.0, 0.3776], ["C", 0.6667, 0.1667, 0.3776], ["C", 0.8333, 0.5, 0.3776], ["C", 0.0, 0.8333, 0.3776], ["C", 0.0, 0.3333, 0.3776], ["H", 0.1667, 0.6667, 0.3534], ["H", 0.3333, 0.0, 0.3534], ["H", 0.1667, 0.1667, 0.3534], ["H", 0.3333, 0.5, 0.3534], ["H", 0.5, 0.8333, 0.3534], ["H", 0.5, 0.3333, 0.3534], ["H", 0.6667, 0.6667, 0.3534], ["H", 0.8333, 0.0, 0.3534], ["H", 0.6667, 0.1667, 0.3534], ["H", 0.8333, 0.5, 0.3534], ["H", 0.0, 0.8333, 0.3534], ["H", 0.0, 0.3333, 0.3534], ["Si", 0.9986, 0.4996, 0.0013], ["Si", 0.162, 0.8398, 0.0021], ["Si", 0.9862, 0.9939, 0.0], ["Si", 0.1664, 0.3281, 0.0004], ["Si", 0.3274, 0.6679, 0.0005], ["Si", 0.3447, 0.1718, 0.0009], ["Si", 0.4976, 0.5017, 0.9981], ["Si", 0.6579, 0.8296, 0.9992], ["Si", 0.4946, 0.9965, 0.9986], ["Si", 0.6699, 0.3377, 0.9978], ["Si", 0.8318, 0.6669, 0.0], ["Si", 0.8316, 0.1666, 0.9994], ["C", 0.1625, 0.6693, 0.0143], ["C", 0.3345, 0.0014, 0.015], ["C", 0.166, 0.1607, 0.013], ["C", 0.3298, 0.5, 0.0135], ["C", 0.4952, 0.8325, 0.0141], ["C", 0.5053, 0.3397, 0.0138], ["C", 0.6647, 0.667, 0.0133], ["C", 0.8254, 0.9987, 0.0141], ["C", 0.6635, 0.1664, 0.0119], ["C", 0.8326, 0.5, 0.0142], ["C", 0.9939, 0.8335, 0.0151], ["C", 0.9996, 0.3321, 0.0141], ["Si", 0.1659, 0.667, 0.0571], ["Si", 0.3341, 0.0003, 0.0572], ["Si", 0.1665, 0.1648, 0.0565], ["Si", 0.3329, 0.5001, 0.0565], ["Si", 0.4993, 0.8334, 0.0568], ["Si", 0.5017, 0.335, 0.0566], ["Si", 0.6662, 0.6666, 0.0563], ["Si", 0.8316, 0.9994, 0.0568], ["Si", 0.6657, 0.1664, 0.056], ["Si", 0.8325, 0.4996, 0.0568], ["Si", 0.9985, 0.8333, 0.0573], ["Si", 0.9998, 0.3329, 0.0569], ["C", 0.1667, 0.5, 0.071], ["C", 0.3333, 0.8333, 0.071], ["C", 0.1667, 1.0, 0.071], ["C", 0.3333, 0.3333, 0.071], ["C", 0.5, 0.6667, 0.071], ["C", 0.5, 0.1667, 0.071], ["C", 0.6667, 0.5, 0.071], ["C", 0.8333, 0.8333, 0.071], ["C", 0.6667, 1.0, 0.071], ["C", 0.8333, 0.3333, 0.071], ["C", 0.0, 0.6667, 0.071], ["C", 0.0, 0.1667, 0.071], ["Si", 0.1667, 0.5, 0.1138], ["Si", 0.3333, 0.8333, 0.1138], ["Si", 0.1667, 1.0, 0.1138], ["Si", 0.3333, 0.3333, 0.1138], ["Si", 0.5, 0.6667, 0.1138], ["Si", 0.5, 0.1667, 0.1138], ["Si", 0.6667, 0.5, 0.1138], ["Si", 0.8333, 0.8333, 0.1138], ["Si", 0.6667, 1.0, 0.1138], ["Si", 0.8333, 0.3333, 0.1138], ["Si", 0.0, 0.6667, 0.1138], ["Si", 0.0, 0.1667, 0.1138], ["C", 0.1667, 0.6667, 0.1281], ["C", 0.3333, 0.0, 0.1281], ["C", 0.1667, 0.1667, 0.1281], ["C", 0.3333, 0.5, 0.1281], ["C", 0.5, 0.8333, 0.1281], ["C", 0.5, 0.3333, 0.1281], ["C", 0.6667, 0.6667, 0.1281], ["C", 0.8333, 0.0, 0.1281], ["C", 0.6667, 0.1667, 0.1281], ["C", 0.8333, 0.5, 0.1281], ["C", 0.0, 0.8333, 0.1281], ["C", 0.0, 0.3333, 0.1281], ["Si", 0.1667, 0.6667, 0.1708], ["Si", 0.3333, 0.0, 0.1708], ["Si", 0.1667, 0.1667, 0.1708], ["Si", 0.3333, 0.5, 0.1708], ["Si", 0.5, 0.8333, 0.1708], ["Si", 0.5, 0.3333, 0.1708], ["Si", 0.6667, 0.6667, 0.1708], ["Si", 0.8333, 0.0, 0.1708], ["Si", 0.6667, 0.1667, 0.1708], ["Si", 0.8333, 0.5, 0.1708], ["Si", 0.0, 0.8333, 0.1708], ["Si", 0.0, 0.3333, 0.1708], ["C", 1.0, 0.5, 0.1849], ["C", 0.1667, 0.8333, 0.1849], ["C", 0.0, 0.0, 0.1849], ["C", 0.1667, 0.3333, 0.1849], ["C", 0.3333, 0.6667, 0.1849], ["C", 0.3333, 0.1667, 0.1849], ["C", 0.5, 0.5, 0.1849], ["C", 0.6667, 0.8333, 0.1849], ["C", 0.5, 1.0, 0.1849], ["C", 0.6667, 0.3333, 0.1849], ["C", 0.8333, 0.6667, 0.1849], ["C", 0.8333, 0.1667, 0.1849], ["Si", 1.0, 0.5, 0.2277], ["Si", 0.1667, 0.8333, 0.2277], ["Si", 0.0, 0.0, 0.2277], ["Si", 0.1667, 0.3333, 0.2277], ["Si", 0.3333, 0.6667, 0.2277], ["Si", 0.3333, 0.1667, 0.2277], ["Si", 0.5, 0.5, 0.2277], ["Si", 0.6667, 0.8333, 0.2277], ["Si", 0.5, 1.0, 0.2277], ["Si", 0.6667, 0.3333, 0.2277], ["Si", 0.8333, 0.6667, 0.2277], ["Si", 0.8333, 0.1667, 0.2277], ["C", 0.1667, 0.6667, 0.242], ["C", 0.3333, 0.0, 0.242], ["C", 0.1667, 0.1667, 0.242], ["C", 0.3333, 0.5, 0.242], ["C", 0.5, 0.8333, 0.242], ["C", 0.5, 0.3333, 0.242], ["C", 0.6667, 0.6667, 0.242], ["C", 0.8333, 0.0, 0.242], ["C", 0.6667, 0.1667, 0.242], ["C", 0.8333, 0.5, 0.242], ["C", 0.0, 0.8333, 0.242], ["C", 0.0, 0.3333, 0.242], ["H", 0.1667, 0.6667, 0.2661], ["H", 0.3333, 0.0, 0.2661], ["H", 0.1667, 0.1667, 0.2661], ["H", 0.3333, 0.5, 0.2661], ["H", 0.5, 0.8333, 0.2661], ["H", 0.5, 0.3333, 0.2661], ["H", 0.6667, 0.6667, 0.2661], ["H", 0.8333, 0.0, 0.2661], ["H", 0.6667, 0.1667, 0.2661], ["H", 0.8333, 0.5, 0.2661], ["H", 0.0, 0.8333, 0.2661], ["H", 0.0, 0.3333, 0.2661], ["Y", 0.6684, 0.5649, 0.6831], ["O", 0.2372, 0.8463, 0.8541], ["O", 0.6854, 0.3681, 0.6554], ["O", 0.0, 0.0122, 0.6555], ["O", 0.6867, 0.1023, 0.9027], ["O", 0.8105, 0.5129, 0.7782], ["O", 0.4739, 0.4774, 0.6563], ["Y", 0.3125, 0.2818, 0.7977], ["O", 0.6893, 0.3474, 0.9599], ["O", 0.8353, 0.1829, 0.6575], ["O", 0.0796, 0.1881, 0.7143], ["O", 0.0692, 0.6926, 0.9156], ["Y", 0.8913, 0.9479, 0.8168], ["O", 0.8727, 0.1166, 0.8408], ["Hf", 0.2153, 0.3326, 0.8796], ["O", 0.3184, 0.0458, 0.8059], ["Hf", 0.8446, 0.2304, 0.8741], ["O", 0.0261, 0.6867, 0.7071], ["O", 0.0601, 0.9429, 0.8435], ["O", 0.5441, 0.3461, 0.7031], ["Hf", 0.2776, 0.8176, 0.9347], ["O", 0.8428, 0.6623, 0.9632], ["O", 0.0743, 0.1442, 0.7903], ["Y", 0.021, 0.3141, 0.8086], ["O", 0.3108, 0.001, 0.9125], ["O", 0.7195, 0.5034, 0.9015], ["Y", 0.4452, 0.628, 0.9296], ["O", 0.4309, 0.4899, 0.8845], ["O", 0.6583, 0.8157, 0.6565], ["Hf", 0.7874, 0.4928, 0.8209], ["O", 0.4784, 0.9874, 0.9605], ["Y", 0.3235, 0.3001, 0.6897], ["O", 0.4726, 0.1417, 0.8623], ["Y", 0.3538, 0.9461, 0.7519], ["O", 0.3234, 0.1504, 0.658], ["O", 0.9846, 0.8558, 0.7856], ["Y", 0.634, 0.1982, 0.6872], ["O", 0.1572, 0.4827, 0.7106], ["Hf", 0.2601, 0.0508, 0.8668], ["O", 0.9734, 0.1849, 0.9048], ["Y", 0.5962, 0.3839, 0.7505], ["O", 0.3495, 0.7454, 0.9024], ["O", 0.8159, 0.9823, 0.766], ["O", 0.8532, 0.2766, 0.7792], ["Hf", 0.5355, 0.1464, 0.8196], ["O", 0.3777, 0.3646, 0.7495], ["O", 0.8293, 0.2494, 0.7155], ["Y", 0.1427, 0.623, 0.8756], ["O", 0.6391, 0.8261, 0.9623], ["O", 0.7524, 0.3022, 0.8404], ["Hf", 0.0374, 0.0462, 0.7481], ["O", 0.8433, 0.1718, 0.9619], ["O", 0.6447, 0.9441, 0.7191], ["Y", 0.9543, 0.696, 0.7509], ["O", 0.5595, 0.1524, 0.7374], ["O", 0.9055, 0.8683, 0.7241], ["O", 0.1575, 0.306, 0.9635], ["O", 0.9952, 0.4899, 0.9635], ["Hf", 0.8686, 0.5418, 0.9333], ["Hf", 0.5148, 0.8216, 0.6847], ["Hf", 0.0236, 0.3409, 0.9372], ["O", 0.6742, 0.7697, 0.9015], ["O", 0.5545, 0.3279, 0.803], ["O", 0.3384, 0.6785, 0.6568], ["O", 0.9141, 0.4033, 0.9053], ["O", 0.1641, 0.3244, 0.6573], ["O", 0.3729, 0.1803, 0.9641], ["Hf", 0.1302, 0.8287, 0.8151], ["O", 0.8599, 0.6933, 0.6564], ["Hf", 0.001, 0.2958, 0.6886], ["Hf", 0.7249, 0.1159, 0.7542], ["O", 0.2048, 0.4639, 0.9132], ["O", 0.1765, 0.7614, 0.7759], ["Y", 0.3349, 0.5485, 0.7505], ["O", 0.5164, 0.9945, 0.6584], ["O", 0.9974, 0.6136, 0.8318], ["O", 0.7269, 0.6318, 0.8373], ["O", 0.54, 0.6984, 0.7708], ["Hf", 0.6413, 0.602, 0.8783], ["Hf", 0.1664, 0.651, 0.6863], ["O", 0.4885, 0.5061, 0.9619], ["O", 0.9624, 0.9846, 0.9627], ["Y", 0.0502, 0.8902, 0.6841], ["Y", 0.5431, 0.167, 0.9276], ["O", 0.5218, 0.659, 0.7085], ["O", 0.7191, 0.6082, 0.7331], ["O", 0.2712, 0.2446, 0.8455], ["O", 0.1719, 0.8153, 0.6563], ["O", 0.0192, 0.4865, 0.6579], ["O", 0.2403, 0.4429, 0.793], ["Y", 0.7806, 0.9781, 0.9295], ["Y", 0.1727, 0.0692, 0.9424], ["O", 0.3407, 0.796, 0.7132], ["O", 0.2045, 0.1582, 0.8986], ["O", 0.1615, 0.8639, 0.9656], ["O", 0.3173, 0.6804, 0.9633], ["O", 0.561, 0.0267, 0.7877], ["Hf", 0.6834, 0.7853, 0.7399], ["O", 0.0804, 0.3916, 0.8572], ["O", 0.1958, 0.0083, 0.7339]]}, "definitions": "The barrier for holes is the channel's valence edge less the insulator's, and that for electrons is the insulator's conduction edge less the channel's. By our own rule, the glass's valence edge passes over one filled level for every 20 anions, which in oxides usually puts it 0.2 to 0.7 eV under the highest, and with nitrogen can put it further. Its conduction edge passes over up to as many empty levels that are spread over fewer than ten atoms.", "run_times": ["r²SCAN and HSE06 on the channel's crystal (8 atoms): 8 s on 16 vCPUs (Intel Xeon).", "melt, quench and vibrations of the glass with PET-MAD, 6 runs (99 atoms): 831 to 927 s each on 4 vCPUs (Intel Xeon).", "r²SCAN relaxation of the glass in the DFT code, 6 runs (99 atoms): 112 to 301 s each on 16 vCPUs (AMD EPYC, Intel Xeon).", "levels of the glass in the DFT code, once with HSE06 and twice with dielectric-dependent PBE0, 6 runs (99 atoms): 342 to 863 s each on 16 vCPUs (AMD EPYC, Intel Xeon).", "melt and quench of the insulator on the channel with PET-MAD, 10 runs (268 atoms): 1,264 to 1,493 s each on 16 vCPUs (AMD EPYC).", "r²SCAN relaxation of the stack in the DFT code, 10 runs (364 atoms): 239 to 1,013 s each on 16 vCPUs (AMD EPYC, Intel Xeon)."]}